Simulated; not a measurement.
{"formula": "CaPt5B2", "space_group": "Immm", "property": "relaxed structure and formation energy", "method": {"name": "r²SCAN", "program": "our DFT code", "known_error": "On alloys and other crystals with few anions or none in our tests, it missed measured formation enthalpies by 0.05 eV per atom and volumes by 1.5% on average. Its competing phases and elements may have used any of our builds. Put on one zero, their energies agreed within 0.13 meV per atom in nine of ten, but about one magnetic run in fifty ended in another state."}, "notes": ["A learned potential took the relaxation's first steps, and DFT finished it. No distortion of lower symmetry was looked for, except any that an order of spins or orbitals brings, so the crystal may be unstable against one.", "The values with spin–orbit coupling rest on a further run, with no atom moved. All the others leave it out. In our tests on six compounds, our DFT code and VASP differed by 0.01 eV per atom on average in the coupling's effect on the formation energy.", "The hull is built from a list of measured and predicted phases of these elements, in the same method. Most of those were relaxed by a learned potential and then loosely by DFT, which in a few left the potential's cell as it was.", "In our tests the cohesive energies of 22 transition metals missed by 0.4 eV per atom on average, and a compound carries its elements' errors in proportion.", "The states at the Fermi level are averaged over about 0.1 eV.", "A label such as Pt1 counts that element's sites, in the structure's order.", "The formation energy is relative to fcc Ca, fcc Pt and α-rhombohedral B.", "Our list of phases has no other structure of this formula, so none was compared."], "structure": {"cell": {"a": 3.987, "b": 6.42, "c": 9.145}, "sites": [["Ca", "2a", 0, 0, 0], ["Pt", "2d", 0.5, 0, 0.5], ["Pt", "8l", 0, 0.2128, 0.3453], ["B", "4j", 0.5, 0, 0.2623]], "relaxed_in": "r²SCAN", "before_relaxation": {"source": "a calculated one from the Alexandria database", "space_group": "Immm", "cell": {"a": 4.016, "b": 6.469, "c": 9.223}, "sites": [["Ca", "2a", 0, 0, 0], ["Pt", "2d", 0.5, 0, 0.5], ["Pt", "8l", 0, 0.213, 0.345], ["B", "4j", 0.5, 0, 0.2631]]}}, "values": {"formation_energy_eV_per_atom": -0.557, "energy_above_hull_meV_per_atom": 102, "cohesive_energy_eV_per_atom": 5.92, "band_gap_eV": 0.0, "states_at_fermi_level_per_eV_per_atom": 0.29, "unenhanced_sommerfeld_coefficient_mJ_per_K2_per_mol_of_atoms": 0.68, "density_g_per_cm3": 14.71, "volume_Å3_per_atom": 14.63, "magnetic_order": "none", "formation_energy_with_spin_orbit_eV_per_atom": -0.529, "band_gap_with_spin_orbit_eV": 0.0, "states_at_fermi_level_with_spin_orbit_per_eV_per_atom": 0.31, "dimensions_of_bonding": 3, "is_polar": false, "nearest_neighbours_Å": {"Pt–B": 2.09, "Ca–Pt": 3.06}, "neighbours": {"Ca": "14 Pt (8 at 3.06, 2 at 3.21 and 4 at 3.44 Å) and 4 B at 3.12 Å", "Pt1": "2 B at 2.17 Å (180° apart), 8 Pt at 2.80 Å and 2 Ca at 3.21 Å", "Pt2": "3 B (1 at 2.09 and 2 at 2.53 Å), 6 Pt at 2.69 to 2.83 Å and 3 Ca (2 at 3.06 and 1 at 3.44 Å)", "B": "7 Pt (2 at 2.09, 1 at 2.17 and 4 at 2.53 Å) and 2 Ca at 3.12 Å"}, "shortest_distances_of_other_pairs_Å": {"Ca–Ca": 3.99}, "lowest_mixture_of_other_formulas": [{"formula": "Ca2Pt9B4", "space_group": "P-6m2", "share_of_atoms": 0.625, "formation_energy_eV_per_atom": -0.67, "structure_is_from": "our own calculations"}, {"formula": "CaPt6B2", "space_group": "P6/mmm", "share_of_atoms": 0.375, "formation_energy_eV_per_atom": -0.641, "structure_is_by_analogy": true}], "energy_above_that_mixture_meV_per_atom": 102}, "notes_on_the_results": {"notes": ["No lower state came from starting with parallel spins.", "Its electrons could fill whole bands, but these overlap the next by at least 1.97 eV."]}, "run_times": {"relaxation_and_ground_state": ["The learned potential PET-MAD, first guess at the structure, which DFT may not use (8 atoms): 14 s on 4 vCPUs (AMD EPYC).", "Our DFT code, r²SCAN single point, 5 runs (8 atoms): from 6 s (288 k-points, light settings) to 16 s (864 k-points) on 4 vCPUs (AMD EPYC), summing to 54 s.", "Our DFT code, r²SCAN relaxation (8 atoms, 320 k-points, 7 steps): 12 s on 16 vCPUs (AMD EPYC).", "Our DFT code, r²SCAN single point with band energies (8 atoms, 360 k-points, bands at 300 k-points): 12 s on 16 vCPUs (Intel Xeon).", "Our DFT code, r²SCAN single point with density of states (8 atoms, 256 k-points, 2,048-point k-mesh for the density of states): 7 s on 16 vCPUs (AMD EPYC).", "Our DFT code, r²SCAN+SOC single point with density of states (8 atoms, 256 k-points, 2,048-point k-mesh for the density of states): 30 s on 16 vCPUs (AMD EPYC).", "Together these used 21 vCPU-minutes."]}}